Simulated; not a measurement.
{"formula": "BaNiIn4", "space_group": "Cmcm", "property": "relaxed structure and formation energy", "method": {"name": "r²SCAN", "program": "dft", "known_error": "On alloys and other crystals with few anions or none in our tests, it missed measured formation enthalpies by 0.05 eV per atom and volumes by 1.5% on average. Its competing phases and elements may have used any of our builds. Put on one zero, their energies agreed within 0.13 meV per atom in nine of ten, but about one magnetic run in fifty ended in another state."}, "notes": ["A learned potential took the relaxation's first steps, and DFT finished it. No distortion of lower symmetry was looked for, except any that an order of spins or orbitals brings, so the crystal may be unstable against one.", "The hull is built from a list of measured and predicted phases of these elements, in the same method. Most of those were relaxed by a learned potential and then loosely by DFT, which in a few left the potential's cell as it was.", "In our tests the cohesive energies of 22 transition metals missed by 0.4 eV per atom on average, and a compound carries its elements' errors in proportion.", "The states at the Fermi level are averaged over about 0.1 eV.", "A label such as In1 counts that element's sites, in the structure's order.", "The formation energy is relative to bcc Ba, ferromagnetic fcc Ni and tetragonal In.", "Our list of phases has no other structure of this formula, so none was compared."], "structure": {"cell": {"a": 4.587, "b": 17.741, "c": 7.352}, "sites": [["Ba", "4c", 0, 0.3827, 0.25], ["Ni", "4c", 0, 0.7249, 0.25], ["In", "4a", 0, 0, 0], ["In", "4c", 0, 0.581, 0.25], ["In", "8f", 0, 0.1939, 0.0518]], "relaxed_in": "r²SCAN", "before_relaxation": {"source": "a guess, made by putting other elements into another crystal's structure, and relaxing or resizing it with learned potentials", "space_group": "Cmcm", "cell": {"a": 4.575, "b": 17.729, "c": 7.419}, "sites": [["Ba", "4c", 0, 0.3828, 0.25], ["Ni", "4c", 0, 0.7247, 0.25], ["In", "4a", 0, 0, 0], ["In", "4c", 0, 0.5805, 0.25], ["In", "8f", 0, 0.1939, 0.053]]}}, "values": {"formation_energy_eV_per_atom": -0.387, "energy_above_hull_meV_per_atom": 65, "cohesive_energy_eV_per_atom": 3.1, "band_gap_eV": 0.0, "states_at_fermi_level_per_eV_per_atom": 0.37, "unenhanced_sommerfeld_coefficient_mJ_per_K2_per_mol_of_atoms": 0.87, "density_g_per_cm3": 7.28, "volume_Å3_per_atom": 24.93, "magnetic_order": "none", "dimensions_of_bonding": 3, "is_polar": false, "nearest_neighbours_Å": {"Ni–In": 2.55, "In–In": 2.91, "Ba–In": 3.47}, "neighbours": {"Ba": "13 In at 3.47 to 3.73 Å and 2 Ni at 3.62 Å", "Ni": "7 In (1 at 2.55, 2 at 2.64 and 4 at 2.77 Å) and 2 Ba at 3.62 Å", "In1": "8 In (4 at 3.27, 2 at 3.46 and 2 at 3.68 Å) and 4 Ba at 3.60 Å [cuboctahedron]", "In2": "1 Ni at 2.55 Å, 8 In (4 at 3.27 and 4 at 3.38 Å) and 3 Ba (1 at 3.52 and 2 at 3.73 Å) [distorted cuboctahedron]", "In3": "3 Ni (1 at 2.64 and 2 at 2.77 Å), 6 In at 2.91 to 3.46 Å and 3 Ba (2 at 3.47 and 1 at 3.65 Å)"}, "lowest_mixture_of_other_formulas": [{"formula": "BaIn4", "space_group": "I4/mmm", "share_of_atoms": 0.417, "formation_energy_eV_per_atom": -0.513, "structure_is_from": "the Materials Project"}, {"formula": "NiIn", "space_group": "P6/mmm", "share_of_atoms": 0.333, "formation_energy_eV_per_atom": -0.222, "structure_is_from": "the Materials Project"}, {"formula": "BaIn2", "space_group": "Imma", "share_of_atoms": 0.25, "formation_energy_eV_per_atom": -0.655, "structure_is_from": "the Materials Project"}], "energy_above_that_mixture_meV_per_atom": 65}, "notes_on_the_results": {"notes": ["The relaxed crystal is itself among the listed phases, one built by analogy with a form of SrNiIn₄.", "No lower state came from starting with parallel or opposed spins."]}, "run_times": {"relaxation_and_ground_state": ["The learned potential PET-OMat, first guess at the structure, which DFT may not use (12 atoms): 9 s on 4 vCPUs (AMD EPYC).", "r²SCAN single point, 3 runs (12 atoms): from 15 s (36 k-points, spin-polarised) to 18 s (144 k-points, light settings) on 4 vCPUs (AMD EPYC), summing to 50 s.", "r²SCAN single point, 9 runs: from 9 s (12 atoms, 144 k-points, spin-polarised, light settings) to 35 s (24 atoms, 96 k-points, spin-polarised, light settings) on 16 vCPUs (AMD EPYC), summing to 2.5 min.", "r²SCAN relaxation (12 atoms, 160 k-points, 5 steps): 15 s on 16 vCPUs (AMD EPYC).", "r²SCAN single point with band energies (12 atoms, 162 k-points, bands at 152 k-points): 15 s on 16 vCPUs (AMD EPYC).", "Together these used 51 vCPU-minutes."]}}